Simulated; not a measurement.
{"formula": "Li2MnNpCl8", "space_group": "P2/m", "property": "relaxed structure and formation energy", "method": {"name": "r²SCAN+U+rVV10 (U = 1.7 eV on Mn)", "program": "dft", "known_error": "On oxides and halides with a U in our tests, it missed measured formation enthalpies by 0.03 eV per atom and volumes by 2% on average."}, "notes": ["A learned potential took the relaxation's first steps, and DFT finished it. No distortion of lower symmetry was looked for, except any that an order of spins or orbitals brings, so the crystal may be unstable against one.", "The values with spin–orbit coupling rest on a further run, with no atom moved and the spins started along c. All the others leave it out. With Pa to Cm we haven't tested the coupling's effect on the formation energy against measurement, and it can differ much between functionals and between programs.", "The hull is built from a list of measured and predicted phases of these elements, in the same method. Most of those were relaxed by a learned potential and then loosely by DFT, which in a few left the potential's cell as it was.", "The energies of the metals with a U, and of O₂, F₂ and Cl₂, each have a shift that is fitted to measured formation enthalpies.", "A label such as Cl1 counts that element's sites, in the structure's order.", "The formation energy is relative to bcc Li, Mn's fitted energy, α-Np and Cl₂'s fitted energy.", "Our list of phases has no other structure of this formula, so none was compared.", "A partly filled 5f shell has several states in r²SCAN, and a calculation can end in one that is up to 0.1 eV per atom above the lowest, with another gap and another ranking of the magnetic orders.", "The moments on neptunium are the spins alone, without the orbital moment, which opposes the spin and is usually as large or larger. The real moments on neptunium, and their order, may be quite different, or they may vanish.", "Neptunium has no stable isotope, so this crystal is radioactive.", "Its gap is called direct or indirect in the zone of the magnetic cell, which is twice as large as the crystal's primitive cell and folds its bands. r²SCAN puts the filled 5f levels of neptunium too high and the empty ones too low, so the real gap may be much wider than r²SCAN's, as it was by 1.5 to 2 eV in our tests of three dioxides.", "r²SCAN+U+rVV10 can choose the wrong magnetic order, or give one to a crystal that really has none."], "values": {"formation_energy_eV_per_atom": -1.948, "energy_above_hull_meV_per_atom": 31, "band_gap_eV": 1.49, "gap_is_direct": true, "least_direct_gap_eV": 1.49, "density_g_per_cm3": 3.5, "volume_Å3_per_atom": 23.32, "magnetic_order": "antiferromagnetic", "kind_of_order_is_decided_in_this_method": true, "net_moment_μB_per_formula_unit": 0.0, "formation_energy_with_spin_orbit_eV_per_atom": -1.946, "band_gap_with_spin_orbit_eV": 1.5, "dimensions_of_bonding": 3, "is_polar": false, "nearest_neighbours_Å": {"Li–Cl": 2.42, "Mn–Cl": 2.45, "Np–Cl": 2.58}, "neighbours": {"Li": "6 Cl (2 at 2.42 and 4 at 2.67 Å) [LiCl₆ octahedron, uneven bonds, angles 74 to 98°]", "Mn": "6 Cl (2 at 2.45 and 4 at 2.61 Å) [MnCl₆ octahedron, angles 86 to 94°]", "Np": "6 Cl (2 at 2.58 and 4 at 2.62 Å) [NpCl₆ octahedron, angles 86 to 94°]", "Cl1": "2 Li at 2.42 Å and 1 Mn at 2.45 Å", "Cl2": "1 Np at 2.58 Å and 2 Li at 2.67 Å", "Cl3": "1 Mn at 2.61 Å, 1 Np at 2.62 Å and 1 Li at 2.67 Å"}, "shortest_distances_of_other_pairs_Å": {"Li–Li": 3.39, "Mn–Np": 3.83}, "lowest_mixture_of_other_formulas": [{"formula": "Li2NpCl6", "space_group": "P-31m", "share_of_atoms": 0.75, "formation_energy_eV_per_atom": -2.093, "structure_is_by_analogy": true}, {"formula": "MnCl2", "space_group": "R-3m", "share_of_atoms": 0.25, "formation_energy_eV_per_atom": -1.635, "structure_is_from": "the Materials Project"}], "energy_above_that_mixture_meV_per_atom": 31}, "structure": {"cell": {"a": 5.921, "b": 7.659, "c": 6.183, "beta": 93.59}, "sites": [["Li", "2i", 0, 0.2213, 0], ["Mn", "1g", 0.5, 0, 0.5], ["Np", "1h", 0.5, 0.5, 0.5], ["Cl", "2m", 0.2343, 0, 0.1805], ["Cl", "2n", 0.2238, 0.5, 0.1609], ["Cl", "4o", 0.2668, 0.2485, 0.669]], "relaxed_in": "r²SCAN+U+rVV10 (U = 1.7 eV on Mn)", "before_relaxation": {"source": "a calculated one from the Alexandria database", "space_group": "P-1", "cell": {"a": 6.305, "b": 6.45, "c": 7.674, "alpha": 89.61, "beta": 89.55, "gamma": 81.54}, "sites": [["Li", "2i", 0.4618, 0.4599, 0.2236], ["Mn", "1a", 0, 0, 0], ["Np", "1b", 0, 0, 0.5], ["Cl", "2i", 0.1949, 0.1639, 0.7543], ["Cl", "2i", 0.2069, 0.1721, 0.2471], ["Cl", "2i", 0.2816, 0.6954, 0.9995], ["Cl", "2i", 0.2937, 0.672, 0.5011]]}}, "notes_on_the_results": {"notes": ["The crystal's relaxation began in space group P-1 with 12 atoms in the primitive cell, and ended within 0.03 Å of the higher symmetry of space group P2/m.", "Through its 6 Cl, Li shares edges with 2 Li, and corners with 4 Mn and 4 Np. Through its 6 Cl, Mn shares edges with 2 Np, and corners with 8 Li. Through its 6 Cl, Np shares edges with 2 Mn, and corners with 8 Li.", "Occupations of the d shells' natural orbitals, out of 1 for each spin, with U = 1.7 eV on Mn: Mn, majority 1.00 × 3, 0.99 × 2 and minority 0.11, 0.08, 0.03 × 2, 0.02."]}, "run_times": {"relaxation_and_ground_state": ["The learned potential PET-OMat, first guess at the structure, which DFT may not use (12 atoms): 12 s on 4 vCPUs (AMD EPYC).", "r²SCAN+U+rVV10 single point, 17 runs (spin-polarised): from 17 s (24 atoms, 12 k-points, light settings) to 76 s (24 atoms, 32 k-points, light settings) on 16 vCPUs (Intel Xeon), summing to 10 min.", "r²SCAN+U+rVV10 single point, 6 runs (12 atoms, 24 k-points, spin-polarised, light settings): 44 to 68 s each on 4 vCPUs (Intel Xeon), summing to 5.5 min.", "r²SCAN+U+rVV10 relaxation, 8 runs (spin-polarised): from 1.9 min (12 atoms, 36 k-points, 8 steps) to 5.6 min (24 atoms, 80 k-points, 2 steps) on 16 vCPUs (Intel Xeon), summing to 24 min.", "r²SCAN+U+rVV10 single point with band energies, 4 runs (24 atoms, spin-polarised): from 67 s (12 k-points, bands at 12 k-points) to 4.8 min (80 k-points, bands at 71 k-points) on 16 vCPUs (Intel Xeon), summing to 13 min.", "r²SCAN+U+rVV10+SOC single point with band energies (24 atoms, 12 k-points, bands at 12 k-points): 8.1 min on 16 vCPUs (Intel Xeon).", "Together these used 15 vCPU-hours."]}}